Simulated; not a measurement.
{"formula": "InBr3", "space_group": "C2/m", "property": "Bader charges", "method": {"name": "r²SCAN+rVV10, with Bader's analysis of the density", "program": "our DFT code", "known_error": "In our tests on over 100 crystals, our DFT code's and VASP's mean charges of an element differed by 0.01 e in the median, and by about 0.3 e at most, in perchlorates, where our DFT code's match a calculation with all the electrons."}, "notes": ["A Bader charge is not an oxidation state: in a salt it's usually smaller, and in an alloy it also counts how the atoms share the space.", "Our own script averages the atoms' charges, and gives any maximum of the density on a bond between two like atoms of a non-metal or metalloid to those atoms.", "The remaining notes are on the crystal's structure and ground state.", "The gap of a halide in r²SCAN+rVV10 is typically 25 to 35% too narrow, by our tests."], "structure": {"cell": {"a": 6.729, "b": 11.648, "c": 6.683, "beta": 109.16}, "sites": [["In", "4g", 0, 0.1665, 0], ["Br", "4i", 0.2321, 0, 0.2477], ["Br", "8j", 0.2474, 0.173, 0.7556]], "relaxed_in": "r²SCAN+rVV10", "starting_structure": "a measured one from the Crystallography Open Database"}, "values": {"mean_charges_e": {"In": 1.53, "Br": -0.51}, "mean_basin_volumes_Å3": {"In": 15.1, "Br": 36.1}}, "ground_state": {"method": "r²SCAN+rVV10", "program": "our DFT code", "energy_above_hull_meV_per_atom": 0, "magnetic_order": "none"}, "run_times": {"this_property": ["Our DFT code, r²SCAN+rVV10 single point with Bader charges (8 atoms, 180 k-points): 17 s on 4 vCPUs (AMD EPYC)."]}}